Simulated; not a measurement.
{"formula": "Y4Pd12Al", "space_group": "Im-3m", "property": "relaxed structure and formation energy", "method": {"name": "r²SCAN", "program": "dft", "known_error": "On alloys and other crystals with few anions or none in our tests, it missed measured formation enthalpies by 0.05 eV per atom and volumes by 1.5% on average. Its competing phases and elements may have used any of our builds. Put on one zero, their energies agreed within 0.13 meV per atom in nine of ten, but about one magnetic run in fifty ended in another state."}, "notes": ["A learned potential took the relaxation's first steps, and DFT finished it. No distortion of lower symmetry was looked for, except any that an order of spins or orbitals brings, so the crystal may be unstable against one.", "The hull is built from a list of measured and predicted phases of these elements, in the same method. Most of those were relaxed by a learned potential and then loosely by DFT, which in a few left the potential's cell as it was.", "In our tests the cohesive energies of 22 transition metals missed by 0.4 eV per atom on average, and a compound carries its elements' errors in proportion.", "The states at the Fermi level are averaged over about 0.1 eV.", "A label such as Pd1 counts that element's sites, in the structure's order.", "The formation energy is relative to hcp Y (ferromagnetic in r²SCAN, unlike the real metal; the moments lower that metal by about 40 meV per Y atom), fcc Pd (ferromagnetic in r²SCAN, unlike the real metal; the moments lower that metal by about 10 meV per Pd atom) and fcc Al.", "Our list of phases has no other structure of this formula, so none was compared."], "values": {"formation_energy_eV_per_atom": -0.935, "energy_above_hull_meV_per_atom": 0, "cohesive_energy_eV_per_atom": 5.01, "band_gap_eV": 0.0, "states_at_fermi_level_per_eV_per_atom": 0.12, "unenhanced_sommerfeld_coefficient_mJ_per_K2_per_mol_of_atoms": 0.29, "density_g_per_cm3": 9.36, "volume_Å3_per_atom": 17.32, "magnetic_order": "none", "dimensions_of_bonding": 3, "is_polar": false, "nearest_neighbours_Å": {"Pd–Al": 2.38, "Pd–Pd": 2.77, "Y–Pd": 2.96}, "neighbours": {"Y": "12 Pd (6 at 2.96 and 6 at 2.98 Å) [cuboctahedron]", "Pd1": "8 Pd (4 at 2.77 and 4 at 2.96 Å) and 4 Y at 2.96 Å [cuboctahedron]", "Pd2": "1 Al at 2.38 Å, 4 Pd at 2.77 Å and 4 Y at 2.98 Å", "Al": "6 Pd at 2.38 Å [octahedron]"}, "shortest_distances_of_other_pairs_Å": {"Y–Al": 3.63}, "lowest_mixture_of_other_formulas": [{"formula": "Y8Pd24Al", "space_group": "Pm-3m", "share_of_atoms": 0.791, "formation_energy_eV_per_atom": -0.922, "structure_is_by_analogy": true}, {"formula": "YPd5Al2", "space_group": "I4/mmm", "share_of_atoms": 0.139, "formation_energy_eV_per_atom": -0.957, "structure_is_from": "the Materials Project"}, {"formula": "Y3Pd5", "space_group": "Cmcm", "share_of_atoms": 0.07, "formation_energy_eV_per_atom": -0.93, "structure_is_from": "Alexandria"}], "energy_above_that_mixture_meV_per_atom": -8}, "structure": {"cell": {"a": 8.382}, "sites": [["Y", "8c", 0.25, 0.25, 0.25], ["Pd", "12d", 0.25, 0, 0.5], ["Pd", "12e", 0.284, 0, 0], ["Al", "2a", 0, 0, 0]], "relaxed_in": "r²SCAN", "before_relaxation": {"source": "a guess, made by putting other elements into another crystal's structure, and relaxing or resizing it with learned potentials", "space_group": "Im-3m", "cell": {"a": 8.399}, "sites": [["Y", "8c", 0.25, 0.25, 0.25], ["Pd", "12d", 0.25, 0, 0.5], ["Pd", "12e", 0.286, 0, 0], ["Al", "2a", 0, 0, 0]]}}, "notes_on_the_results": {"notes": ["The relaxed crystal is itself among the listed phases, one built by analogy with a form of Y₄Pd₁₂Ga.", "No lower state came from starting with parallel spins."]}, "run_times": {"relaxation_and_ground_state": ["The learned potential PET-MAD, first guess at the structure, which DFT may not use (17 atoms): 12 s on 4 vCPUs (AMD EPYC).", "r²SCAN single point, 4 runs (17 atoms): from 9 s (5×5×5 k-mesh, light settings) to 15 s (5×5×5 k-mesh, spin-polarised, light settings) on 4 vCPUs (AMD EPYC), summing to 51 s.", "r²SCAN single point (17 atoms, 9×9×9 k-mesh): 11 s on 16 vCPUs (AMD EPYC).", "r²SCAN relaxation (17 atoms, 5×5×5 k-mesh, 8 steps): 13 s on 16 vCPUs (AMD EPYC).", "r²SCAN single point with band energies (17 atoms, 6×6×6 k-mesh, bands at 47 k-points): 11 s on 16 vCPUs (AMD EPYC).", "Together these used 14 vCPU-minutes."]}}